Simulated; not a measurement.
{"formula": "Sr2Mg4Sn3Ge", "space_group": "P-4m2", "property": "Bader charges", "method": {"name": "r²SCAN, with Bader's analysis of the density", "program": "our DFT code", "known_error": "In our tests on over 100 crystals, our DFT code's and VASP's mean charges of an element differed by 0.01 e in the median, and by about 0.3 e at most, in perchlorates, where our DFT code's match a calculation with all the electrons."}, "notes": ["Sites are numbered by element in the order of the structure's list, and are given only where an element's atoms differ by 0.05 e or more.", "A Bader charge is not an oxidation state: in a salt it's usually smaller, and in an alloy it also counts how the atoms share the space.", "Our own script averages the atoms' charges, and gives any maximum of the density on a bond between two like atoms of a non-metal or metalloid to those atoms.", "Electrons between the atoms, as in an electride, count as an atom's unless the density has a maximum there.", "The values leave out spin–orbit coupling."], "structure": {"cell": {"a": 4.732, "c": 12.025}, "sites": [["Sr", "2g", 0, 0.5, 0.2598], ["Mg", "1a", 0, 0, 0], ["Mg", "1b", 0.5, 0.5, 0], ["Mg", "2g", 0, 0.5, 0.6283], ["Sn", "1c", 0.5, 0.5, 0.5], ["Sn", "2g", 0, 0.5, 0.8581], ["Ge", "1d", 0, 0, 0.5]], "relaxed_in": "r²SCAN", "starting_structure": "a calculated one from the Alexandria database"}, "values": {"mean_charges_e": {"Sr": 1.39, "Mg": 1.47, "Sn": -2.37, "Ge": -1.55}, "charges_of_unlike_sites_e": {"Sn1": -1.58, "Sn2": -2.76}, "mean_basin_volumes_Å3": {"Sr": 22.1, "Mg": 7.9, "Sn": 52.0, "Ge": 37.2}}, "ground_state": {"method": "r²SCAN", "program": "our DFT code", "energy_above_hull_meV_per_atom": 53, "magnetic_order": "none"}, "run_times": {"this_property": ["Our DFT code, r²SCAN single point with Bader charges (10 atoms, 324 k-points): 36 s on 4 vCPUs (AMD EPYC)."]}}